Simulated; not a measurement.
{"formula": "Y6NSe3S2", "space_group": "C2/m", "property": "plasma frequency and Fermi velocity", "method": {"name": "r²SCAN", "program": "The DFT code and BoltzTraP2 26.3.1", "known_error": "In our tests on 28 metals, its plasma frequencies missed the measured ones by 13% in the median and were mostly too high, most of all in the magnets Fe and FeSn, at 1.7 and 2.6 times the measured."}, "notes": ["BoltzTraP2 interpolated the bands from 654 irreducible k-points. The sums over the Fermi surface are at 300 K, without spin–orbit coupling. The plasma frequency is Drude's, unscreened. All electrons are taken to have one mean free path λ, which isn't calculated. Correlations that make electrons heavier are left out."], "values": {"plasma_frequency_eV": 3.2, "rms_fermi_velocity_1e5_m_per_s": 5.28, "resistivity_times_mean_free_path_1e-16_ohm_m2": 26.6, "lowest_plasma_frequency_eV": 2.27, "highest_plasma_frequency_eV": 3.59, "resistivity_times_mean_free_path_along_best_axis_1e-16_ohm_m2": 22.0, "resistivity_times_mean_free_path_along_worst_axis_1e-16_ohm_m2": 46.1}, "structure": {"cell": {"a": 6.743, "b": 11.66, "c": 6.916, "beta": 108.93}, "sites": [["Y", "4i", 0.2369, 0, 0.7867], ["Y", "8j", 0.2243, 0.1544, 0.2105], ["N", "2a", 0, 0, 0], ["Se", "2d", 0, 0.5, 0.5], ["Se", "4h", 0, 0.1714, 0.5], ["S", "4g", 0, 0.3339, 0]], "relaxed_in": "r²SCAN", "starting_structure": "a calculated one from the Alexandria database"}, "ground_state": {"method": "r²SCAN", "program": "dft", "energy_above_hull_meV_per_atom": 29, "magnetic_order": "none"}, "notes_on_the_results": {"notes": ["The plasma frequency is 3.59 eV along b, 3.57 at 2° from a and 2.27 at 2° from the normal to the ab plane, with a root mean square of 3.20. On their own k-mesh, these sums have 0.30 states per eV and atom at the Fermi level.", "The resistivity times λ is 22.0 × 10⁻¹⁶ Ω m² along a, 22.0 along b and 46.1 normal to the ab plane, with a harmonic mean of 26.6."]}, "run_times": {"this_property": ["r²SCAN single point with band energies, 5 runs (12 atoms, 192 k-points): from 15 s (bands at 86 k-points) to 30 s (bands at 654 k-points) on 16 vCPUs (AMD EPYC), summing to 2.0 min.", "BoltzTraP2, band interpolation and Boltzmann transport, 3 runs (12 atoms, 5 bands): from 4 s (86 irreducible k-points) to 4 s (654 irreducible k-points) on 4 vCPUs (AMD EPYC), summing to 12 s.", "Together these used 33 vCPU-minutes."]}}